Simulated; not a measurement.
{"formula": "SrPt2In2", "space_group": "P2_1/m", "property": "orbital make-up of the electronic states", "method": {"name": "r²SCAN, with Löwdin's projections of the states", "program": "our DFT code", "known_error": "In our tests on 61 crystals, our DFT code and VASP agreed within 0.05 eV on a centre and 1 point on a share nine times in ten, but another choice of orbitals often changes a share by 10 to 60% of itself, and typically moves a centre by 0.1 eV, or by 0.3 for an early metal's d and 0.7 for a metal's p."}, "notes": ["Our DFT code projects the states on free atoms' orbitals, made orthogonal by Löwdin's method, and our own script averages over energy, so counts and shares are approximate.", "A shell's centre is the mean energy of the middle 80% of its filled states, over all its element's atoms, and its marks are the means around their 10% and 90% points. Its count includes its share of the bonds, so a formally empty shell has one too.", "Energies are from the Fermi level, and states are counted down to −12 eV, or −17 for In 5s and In 5p. A shell may have gaps between its marks, so its centre is a mean and needn't be a level. Weight in a distant band can pull a mark far out, and the centre too.", "Densities of states are of both spins, and are converged to about 5%, except beside narrow peaks and in dips. Those at the Fermi level are averaged over about 0.1 eV, so beside a steep edge they take in its tail.", "The rest of the states lies in shells that aren't named, such as most elements' outer s, or in no orbital, as between the atoms. Most metals' empty p shells aren't projected on, so their neighbours' counts and shares take in part of that weight.", "The empty d shell of Sr is projected on for the shares, and not for the counts.", "The d shell of Sr is wide enough to take in part of the neighbours' states, so its weight at the Fermi level can be too high.", "These states are calculated without spin–orbit coupling, which would split In 5p and Pt 5d."], "caution": "The crystal's structure or ground state is in some doubt; see the notes after the results.", "values": {"filled_shells": {"Pt 5d": {"electrons_per_atom": 9.2, "centre_eV": -3.08, "lower_mark_eV": -4.5, "upper_mark_eV": -1.8}, "In 5s": {"electrons_per_atom": 1.3, "centre_eV": -5.78, "lower_mark_eV": -8.1, "upper_mark_eV": -1.3}, "In 5p": {"electrons_per_atom": 2.2, "centre_eV": -3.03, "lower_mark_eV": -6.2, "upper_mark_eV": -0.4}}, "states_at_the_fermi_level_per_eV_per_atom": 0.45, "mean_states_per_eV_per_atom_in_ranges_from_the_fermi_level": {"−1.5 to 0 eV": 0.4, "−0.3 to 0 eV": 0.46, "0 to 0.3 eV": 0.45, "0 to 1.5 eV": 0.43}, "shares_at_the_fermi_level_percent": {"In 5p": 43, "Pt 5d": 23, "Sr 4d": 15, "In 5s": 8, "the rest": 10}, "states_at_the_fermi_level_per_eV_per_atom_of_its_element": {"Sr 4d": 0.35, "Pt 5d": 0.26, "In 5s": 0.09, "In 5p": 0.49}}, "structure": {"cell": {"a": 4.863, "b": 4.592, "c": 10.524, "beta": 93.97}, "sites": [["Sr", "2e", 0.2224, 0.25, 0.2424], ["Pt", "2e", 0.2747, 0.25, 0.6312], ["Pt", "2e", 0.8315, 0.25, 0.9963], ["In", "2e", 0.3185, 0.25, 0.8856], ["In", "2e", 0.7551, 0.25, 0.5052]], "relaxed_in": "r²SCAN", "starting_structure": "a calculated one from the Alexandria database"}, "ground_state": {"method": "r²SCAN", "program": "our DFT code", "energy_above_hull_meV_per_atom": 0, "magnetic_order": "none"}, "notes_on_the_results": {"notes": ["Within 1.5 eV of the Fermi level the density of states, per eV and atom and averaged over about 0.1 eV, is highest (0.49) at +0.65 eV. Within 1.5 eV of the Fermi level it is lowest (0.31) at −1.15 eV.", "The remaining notes are on the crystal's structure and ground state.", "Learned potentials relaxed some other structures of this formula and put them higher, and DFT didn't calculate them, so one may still be lower."]}, "run_times": {"this_property": ["Our DFT code, r²SCAN single point with density of states, 2 runs (10 atoms, 256 k-points, 1,372-point k-mesh for the density of states): 44 s each on 16 vCPUs (AMD EPYC).", "Of these, the runs added for the analysis of the shells (methods run: r²SCAN) used 12 vCPU-minutes.", "Of these, the runs added for the analysis of the Fermi level (methods run: r²SCAN) used 12 vCPU-minutes.", "A calculation may also rest on runs that weren't added for it."]}}